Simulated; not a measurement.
{"formula": "V", "space_group": "Im-3m", "property": "sound speeds, the Debye temperature, and rough estimates of the thermal conductivity", "method": {"name": "Christoffel's equation for sound, starting from the crystal as relaxed in PBE", "program": "dft", "run_in": "PBE", "by_quantity": ["Debye temperature, longitudinal speed of sound, transverse speed of sound: PBE, from the elastic constants"], "in_general": "The elastic constants, from strained cells in the ground state's own method, give the speeds and the Debye temperature. Cahill's model gives the conductivity of a glass, and Slack's formula a rough one for the crystal, with no scattering calculated and the anharmonicity guessed from Poisson's ratio. In our test on 51 measured crystals, with r²SCAN's elastic constants, Slack's was typically off by a factor of 2.6, either way. The ground state's own program gives the stresses. Our own scripts fit the elastic constants to them, and apply the published formulas."}, "structure": {"cell": {"a": 2.996}, "sites": [["V", "2a", 0, 0, 0]], "relaxed_in": "PBE", "starting_structure": "a measured one from the Crystallography Open Database"}, "values": {"longitudinal_sound_speed_of_a_polycrystal_in_km/s": 6.06, "shear_sound_speed_of_a_polycrystal_in_km/s": 2.37, "Debye_mean_of_the_sound_speeds_in_km/s": 2.64, "highest_sound_speed_in_any_direction_in_km/s": 6.54, "lowest_sound_speed_in_any_direction_in_km/s": 1.93, "acoustic_impedance_of_a_polycrystal_in_MRayl": 38.1, "Debye_temperature_from_the_elastic_constants_in_K": 330, "least_lattice_thermal_conductivity_at_300_K_by_Cahill's_model_in_W/(m_K)": 0.91, "lattice_thermal_conductivity_at_300_K_by_Slack's_formula_in_W/(m_K)": null}, "notes_on_the_results": {"notes": ["Sound, from the elastic constants by the DFT code's PBE: in a polycrystal 6.06 km/s lengthwise and 2.37 in shear, from a bulk modulus of 184 GPa, a shear modulus of 35.5 GPa and a density of 6.29 g/cm³. Its acoustic impedance is 38.1 MRayl.", "The three waves' speeds in km/s are 6.54, 1.93 and 1.93 along a. Over all directions they range from 1.93 to 6.54.", "Debye temperature: 330 K, from a mean speed of 2.64 km/s, which is over the single crystal's directions and weights the slowest waves most.", "Cahill's model gives 0.91 W/(m K) at 300 K for the conductivity that its lattice would have as a glass, which is roughly the least that it could have.", "In PBE it is a metal, whose electrons carry and scatter heat, so Slack's estimate is left out."]}, "run_times": {"this_calculation": ["PBE relaxation in a fixed cell for the elastic constants, 2 runs (1 atom, 31×31×31 k-mesh, 1 step): 6 to 11 s each on 4 vCPUs (AMD EPYC)."]}}